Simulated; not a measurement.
{"formula": "LaCrGa5", "space_group": "P4/mmm", "property": "plasma frequency and Fermi velocity", "method": {"name": "r²SCAN", "program": "The DFT code and BoltzTraP2 26.3.1", "known_error": "In our tests on 28 metals, its plasma frequencies missed the measured ones by 13% in the median and were mostly too high, most of all in the magnets Fe and FeSn, at 1.7 and 2.6 times the measured."}, "notes": ["BoltzTraP2 interpolated the bands from 1200 irreducible k-points. The sums over the Fermi surface are at 300 K, without spin–orbit coupling. The plasma frequency is Drude's, unscreened. All electrons are taken to have one mean free path λ, which isn't calculated. Correlations that make electrons heavier are left out.", "These are the figures of the magnetic order that is given, and can change much with that order.", "The remaining notes are on the crystal's structure and ground state.", "r²SCAN puts the magnetic metals Cr, Fe and Co too low in energy beside many of their compounds, so one that has been made can seem unstable, most of all where that element is among its competing phases.", "r²SCAN can give a metal moments that are too large, or that the real one lacks, and can choose the wrong order."], "caution": "The crystal's structure or ground state is in some doubt; see the notes after the results.", "values": {"plasma_frequency_eV": 3.34, "rms_fermi_velocity_1e5_m_per_s": 4.91, "resistivity_times_mean_free_path_1e-16_ohm_m2": 23.8, "lowest_plasma_frequency_eV": 2.34, "highest_plasma_frequency_eV": 3.74, "resistivity_times_mean_free_path_along_best_axis_1e-16_ohm_m2": 19.6, "resistivity_times_mean_free_path_along_worst_axis_1e-16_ohm_m2": 41.2}, "structure": {"cell": {"a": 4.455, "c": 7.091}, "sites": [["La", "1a", 0, 0, 0], ["Cr", "1b", 0, 0, 0.5], ["Ga", "1c", 0.5, 0.5, 0], ["Ga", "4i", 0, 0.5, 0.3114]], "relaxed_in": "r²SCAN", "starting_structure": "a guess, made by putting other elements into a known structure and scaling its cell"}, "ground_state": {"method": "r²SCAN", "program": "dft", "energy_above_hull_meV_per_atom": 132, "magnetic_order": "antiferromagnetic", "kind_of_order_is_decided_in_this_method": false}, "notes_on_the_results": {"notes": ["The plasma frequency is 3.74 eV in the ab plane and 2.34 along c, with a root mean square of 3.34. On their own k-mesh, these sums have 0.36 states per eV and atom at the Fermi level.", "The resistivity times λ is 19.6 × 10⁻¹⁶ Ω m² in the ab plane and 41.2 along c, with a harmonic mean of 23.8.", "The remaining notes are on the crystal's structure and ground state.", "The magnetic order is undecided, since the lowest states are too close to rank with confidence."]}, "run_times": {"this_property": ["r²SCAN single point with band energies, 10 runs (14 atoms, 324 k-points, spin-polarised): from 21 s (bands at 40 k-points) to 60 s (bands at 507 k-points) on 16 vCPUs (AMD EPYC), summing to 7.4 min.", "BoltzTraP2, band interpolation and Boltzmann transport, 5 runs (14 atoms, 12 bands): from 3 s (84 irreducible k-points) to 15 s (1,200 irreducible k-points) on 4 vCPUs (AMD EPYC), summing to 35 s.", "Together these used 2.0 vCPU-hours."]}}